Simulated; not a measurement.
{"material": "amorphous Ge₁₇S₈₃", "nominal_atomic_percent": {"Ge": 17.0, "S": 83.0}, "how_its_cells_were_made": "A learned potential (a NEP) cooled 6 melts of about 100 atoms (starting temperature 1200 K) at 0.7 K/ps, under 0.3 GPa, and another, PET-MAD, annealed them. VASP, in r²SCAN+rVV10 without spin, then relaxed each glass's atoms and volume at 0 K. The melts were cooled under a load, which was chosen to bring six trial glasses near their measured densities. So fast a quench leaves more disorder than a real glass has, and the composition may really crystallise or unmix.", "cell": "Number 4 of 6. One cell's values scatter about the glass's.", "atoms_in_the_cell": {"Ge": 17, "S": 83}, "structure": {"method": "A learned potential's quench, last relaxed in r²SCAN+rVV10 by our DFT code.", "cubic_cell_side_angstrom": 14.062, "positions_angstrom": {"Ge": [[7.51, 6.7, 12.38], [9.92, 13.91, 3.02], [1.38, 12.27, 6.54], [13.3, 8.24, 11.34], [4.8, 8.16, 6.35], [10.37, 7.89, 11.22], [5.98, 4.58, 0.45], [13.03, 8.03, 5.32], [0.97, 1.63, 6.9], [1.63, 6.93, 13.26], [7.16, 1.7, 1.86], [2.69, 5.01, 1.67], [8.14, 5.74, 9.4], [4.2, 0.19, 6.92], [10.69, 8.41, 2.91], [7.1, 0.26, 5.2], [13.55, 6.99, 8.04]], "S": [[2.4, 1.15, 2.94], [9.27, 5.43, 6.18], [2.2, 11.64, 4.54], [2.91, 12.87, 8.05], [5.17, 13.22, 5.16], [9.14, 5.12, 12.36], [6.73, 10.44, 0.2], [6.15, 6.76, 0.07], [0.73, 1.57, 9.13], [12.88, 12.95, 9.85], [11.93, 2.19, 13.01], [4.56, 5.18, 7.98], [2.31, 9.59, 4.48], [0.28, 5.15, 13.54], [9.66, 7.33, 9.17], [7.02, 8.56, 6.55], [13.82, 3.37, 6.07], [6.27, 11.03, 2.01], [13.21, 4.98, 8.96], [11.67, 9.7, 10.93], [7.03, 2.14, 4.03], [5.13, 3.5, 12.73], [7.69, 6.92, 3.58], [9.34, 0.72, 9.97], [8.76, 12.92, 4.68], [1.4, 13.96, 1.77], [3.33, 10.58, 0.44], [8.44, 5.14, 4.36], [7.65, 4.85, 7.43], [1.54, 12.76, 12.82], [0.55, 8.86, 13.02], [11.82, 8.12, 7.18], [3.83, 9.16, 8.1], [5.89, 0.41, 8.38], [4.28, 9.04, 4.33], [1.86, 3.88, 13.98], [9.74, 9.69, 4.46], [12.66, 2.3, 0.83], [4.15, 11.64, 1.92], [11.14, 1.6, 3.74], [12.4, 3.81, 7.49], [2.6, 7.19, 1.21], [12.85, 0.87, 9.29], [3.35, 11.77, 12.79], [11.17, 2.93, 2.18], [8.77, 8.53, 12.61], [9.37, 0.48, 11.96], [0.86, 2.64, 3.24], [3.31, 6.49, 11.8], [12.57, 11.79, 8.18], [11.54, 12.65, 2.12], [1.68, 4.45, 3.63], [12.09, 6.83, 3.69], [5.29, 10.67, 8.18], [10.53, 11.22, 0.96], [7.0, 12.29, 13.17], [4.27, 5.97, 6.13], [1.75, 0.47, 13.76], [11.31, 0.23, 12.63], [9.14, 12.74, 9.13], [0.73, 6.95, 6.18], [8.92, 7.38, 1.99], [13.08, 10.13, 4.42], [0.68, 7.95, 9.68], [4.74, 4.4, 2.28], [11.37, 10.81, 5.25], [5.89, 1.6, 13.04], [7.29, 1.32, 7.18], [11.64, 9.53, 1.18], [3.11, 2.07, 6.36], [6.36, 6.55, 10.5], [8.91, 11.53, 10.66], [6.84, 11.74, 11.26], [6.97, 9.55, 8.39], [0.26, 10.8, 7.79], [7.9, 3.65, 1.05], [0.09, 13.94, 5.84], [8.76, 4.01, 10.67], [2.73, 4.81, 10.68], [5.27, 1.02, 0.84], [8.7, 0.25, 1.22], [11.99, 6.52, 11.91], [2.54, 5.25, 8.73]]}}, "density": {"method": "The volume that VASP's r²SCAN+rVV10 gave after the learned potential's quench.", "known_error": "It was about 4% under the measured density in 32 chalcogenide glasses and films.", "g_per_cm3": 2.33}, "thermal_conductivity": {"method": "Calculated by the harmonic theory of Allen and Feldman, in r²SCAN+rVV10 without spin, by our plane-wave PAW DFT code. That relaxed the cell's atoms again at its volume, to 0.003 eV/Å, and found its force constants by perturbation theory, at 300 eV and Γ. They were interpolated to 4×4×4 wavevectors, with the long-ranged forces of the Born charges. A mode's diffusivity sums its couplings to the others by the heat flux, and we gave that sum's delta function a Gaussian's standard deviation of 0.63 meV, which is four spacings of the lower half of the modes. The modes have Bose–Einstein statistics, and the structure is frozen at every temperature. Anharmonicity, the long free paths of sound waves, any electrons' heat and a film's interfaces are left out.", "known_error": "It usually reads low, and it failed its check on changes. For about 35 chalcogenide glasses and films at room temperature, it gave a median of about 0.75 of the measured value, and 0.6 to 1.15 for eight in ten. Most bulk selenides read about 0.7, as did Ge₂Sb₂Te₅, the best-measured film, while one laboratory's films and two Te-rich glasses mostly read high. It followed the changes among bulk Ge–Ga–Se glasses, but among like tellurides it did worse than assuming none. Other temperatures are unchecked, and many such glasses soften or crystallise below 600 K.", "cautions": ["Some of these results are doubtful; see the notes after them."], "at_300_k_w_per_m_k": 0.154, "along_x_y_and_z_at_300_k_w_per_m_k": [0.166, 0.152, 0.145], "by_temperature_w_per_m_k": {"100 K": 0.13, "150 K": 0.142, "200 K": 0.149, "250 K": 0.152, "300 K": 0.154, "400 K": 0.157, "500 K": 0.158, "600 K": 0.159}, "notes_on_the_results": {"cautions": ["In this cell, some interpolated modes away from Γ are imaginary, and are left out."]}}, "dielectric_response": {"method": "Perturbation theory in r²SCAN+rVV10 by our DFT code, on one shifted k-point, with the ions' part from the harmonic modes at Γ. One soft mode can dominate that part in a cell.", "known_error": "These weren't checked against measurements, and defect levels in a quenched cell's gap can inflate them. In 99 chalcogenide cells the electronic constant was a median 6% above that of a method in VASP, and the static one 9%.", "electronic_dielectric_constant": 4.38, "static_dielectric_constant": 5.27, "mean_born_charges_e": {"Ge": 2.35, "S": -0.48}}, "run_times": ["r²SCAN+rVV10 relaxation, perturbation theory with a field and Allen–Feldman sums in our DFT code (100 atoms): 530 s on 16 vCPUs (AMD EPYC)."]}